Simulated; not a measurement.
{"formula": "CH3CeO7S", "space_group": "P4_1", "property": "magnetic ground state among collinear orders", "method": {"name": "r²SCAN+U (U = 1 eV on Ce)", "program": "dft", "known_error": "On oxides and halides of Ce and uranium we have tested it on only two measured magnets, which are too few to give its error."}, "notes": ["The moments are spins alone, and a site's is that within a sphere whose radius is about 0.4 of its atom's shortest bond.", "This is the lowest state found from 11 collinear starts.", "The electrons with a U may settle in several states, and this is the lowest that a search found in this cell. The moment on Ce is the spin alone, without the orbital moment, which opposes the spin and is usually larger.", "In our tests on UO₂, CeO₂ and CeF₃, the gap in r²SCAN+U was about 1 to 3 eV too narrow (against the measured gaps in Chen and Kaltsoyannis, J. Phys. Chem. C 126, 11426, 2022; Lukens et al., Chemical Science, 2023; and Itoh et al., Journal of Luminescence, 2009)."], "caution": "Some of these results are doubtful; see the notes after them.", "values": {"magnetic_order": "ferromagnetic", "kind_of_order_is_decided_in_this_method": false, "net_moment_μB_per_formula_unit": 1.0, "magnetisation_T": 0.081, "site_moments_μB": {"Ce": 0.95}}, "structure": {"cell": {"a": 6.985, "c": 11.774}, "sites": [["Ce", "4a", 0.1102, 0.3598, 0], ["H", "4a", 0.0103, 0.8438, 0.0417], ["H", "4a", 0.1744, 0.5956, 0.2265], ["H", "4a", 0.3747, 0.5378, 0.1812], ["C", "4a", 0.0967, 0.8501, 0.9641], ["S", "4a", 0.2498, 0.3865, 0.6913], ["O", "4a", 0.012, 0.8532, 0.6761], ["O", "4a", 0.1305, 0.4618, 0.5989], ["O", "4a", 0.1293, 0.3404, 0.7905], ["O", "4a", 0.1409, 0.6972, 0.9144], ["O", "4a", 0.211, 0.6545, 0.4011], ["O", "4a", 0.2429, 0.5628, 0.1575], ["O", "4a", 0.3939, 0.5345, 0.723]], "relaxed_in": "r²SCAN+U (U = 1 eV on Ce)", "starting_structure": "a measured one from the Crystallography Open Database"}, "ground_state": {"method": "r²SCAN+U", "program": "dft", "energy_above_hull_meV_per_atom": 42}, "notes_on_the_results": {"notes": ["The lowest orders that were compared lie within 1 meV per magnetic atom of each other, so in this method the crystal would order only below about 10 K, if at all, unless other pairs of spins couple more strongly.", "The magnetic order is undecided, since the lowest states are too close to rank with confidence. One of them has a net moment of 0.5 μB per formula unit, and the values are for another."]}}